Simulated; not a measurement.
{"formula": "CsDyZnSe3", "space_group": "Cmcm", "property": "large polarons", "method": {"name": "r²SCAN+rVV10, by Fröhlich's model and Feynman's solution of it, from the band masses, the Born charges and the vibrations at Γ, with the response to a field in r²SCAN", "program": "our DFT code", "known_error": "In our tests on six simple semiconductors and halides, the electrons' coupling lay within 20% of the value that follows from measurements in five (listed by Devreese, arXiv:cond-mat/0004497) and was half of it in CuCl (whose measured phonon we took from memory), and holes, edges of d or f bands and compounds of Pb, Bi or Po weren't tested; none of those tests used our PAW files with 4f in the core."}, "notes": ["Spin–orbit coupling is left out. Where an edge is made of the levels of Se, other than s levels, it can change that carrier's mass severalfold, and the other values change with the mass.", "With 4f held in the core, the band edges are those of the other electrons, and the real crystal may have a 4f level between them.", "Masses are in electron masses, at the polar phonons' energy from each band edge, and α is the Fröhlich coupling. The model leaves out short-range forces, which can trap a carrier whatever its α.", "Here k is in the reciprocal vectors of the cell that is given.", "The remaining notes are on the crystal's structure and ground state.", "Dy is calculated as trivalent, with its 4f electrons held in the core, so their moment and levels are left out. Its PAW file is pslibrary's, regenerated with an added f projector that was set by agreement with VASP.", "The gap in r²SCAN+rVV10 is usually too narrow, but the 4f levels that are left out, above all Pr's and Tb's, can really lie inside a wide gap, and make the real one narrower still."], "structure": {"cell": {"a": 4.119, "b": 15.79, "c": 10.877}, "sites": [["Cs", "4c", 0, 0.259, 0.25], ["Dy", "4a", 0, 0, 0], ["Zn", "4c", 0, 0.5407, 0.25], ["Se", "4c", 0, 0.9459, 0.25], ["Se", "8f", 0, 0.3809, 0.5582]], "relaxed_in": "r²SCAN+rVV10", "starting_structure": "a measured one from the Crystallography Open Database"}, "values": {"electron_frohlich_coupling": 2.12, "electron_polaron_binding_meV": 46, "electron_polaron_mass_m_e": 0.95, "hole_frohlich_coupling": 2.27, "hole_polaron_binding_meV": 49, "hole_polaron_mass_m_e": 1.1, "mean_longitudinal_polar_phonon_meV": 22}, "ground_state": {"method": "r²SCAN+rVV10", "program": "our DFT code", "energy_above_hull_meV_per_atom": 0, "magnetic_order_without_4f_moments": "none"}, "notes_on_the_results": {"notes": ["ε∞ is 5.08 and ε₀ is 10.5, and 1/ε∞ − 1/ε₀, as a mean over directions, is 0.0999. The longitudinal polar modes that screen most lie between 12 and 30 meV.", "Electrons, at the zone-boundary point k = (0, 1, 0): the conductivity mass is 0.55, and α uses ⟨√m⟩² = 0.69. Summed over the polar modes, α is 2.12, and with a mean phonon of 21 meV the length √(ħ/2mω) is 16.2 Å. The polaron is bound by 46.2 meV, and its mass is 0.95. With the band's anisotropy, the coupling is taken to add to the polaron's mass as α = 2.69 would in a round band. By direction and band, the masses run from about 0.25 to 1.5 or more, so one mass stands for them only roughly. Another valley at Γ, 0.06 eV further from the gap, is left out.", "Holes, at Γ: the conductivity mass is 0.53, and α uses ⟨√m⟩² = 0.79. Summed over the polar modes, α is 2.27, and with a mean phonon of 21 meV the length √(ħ/2mω) is 15.2 Å. The polaron is bound by 49.3 meV, and its mass is 1.1. With the band's anisotropy, the coupling is taken to add to the polaron's mass as α = 3.44 would in a round band. By direction and band, the masses run from about 0.20 to 2.6 or more, so one mass stands for them only roughly."]}, "run_times": {"this_property": ["Our DFT code, r²SCAN+rVV10 finite-difference Γ-point phonons with their ground state (12 atoms, 81 k-points): 7.2 min on 16 vCPUs (AMD EPYC).", "Our DFT code, r²SCAN DFPT permittivity and Born charges with their ground state (12 atoms, 81 k-points, 768-point k-mesh for the field's response in a reduced basis): 10 min on 16 vCPUs (AMD EPYC).", "Our DFT code, r²SCAN+rVV10 single point with band energies, 2 runs (12 atoms, 48 k-points, bands at 56 k-points): 9 to 11 s each on 16 vCPUs (AMD EPYC).", "Our DFT code, r²SCAN+rVV10 single point with band energies, 2 runs (12 atoms, 48 k-points, bands at 4 k-points): 10 to 17 s each on 4 vCPUs (AMD EPYC).", "Together these used 4.7 vCPU-hours."]}}